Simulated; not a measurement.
{"formula": "Rb2Mo3O9(SeO3)", "space_group": "P6_3", "property": "surface energy and band edges", "of": {"face": "(0 0 0 1)", "terminations": ["Se, with RbO3 at 0.74 Å beneath it as cut", "Rb, with 3 O at 0.99 Å beneath it as cut"]}, "method": {"name": "r²SCAN on a slab, with HSE06 for the band edges that are marked so", "program": "dft", "known_error": "In our tests on ten faces, ionisation energies were on average 0.4 eV off in HSE06 and 0.8 in r²SCAN, and up to 1.1 and 1.7 too low (MgO), and seven faces' affinities 0.3 and 0.4 eV off on average, and up to 0.9 and 1.2; the surface energy is untested."}, "notes": ["The band edges are the crystal's own, and leave out the face's states in the gap, which either side may hold.", "The cut breaks 19.5 Rb–O (2.91 to 3.24 Å) bonds per nm², for the two new faces together.", "The slab's two sides differ, so its energy and stress are their means, and any pair of numbers is in the order of the terminations.", "The slab is bare and stoichiometric. A learned potential (PET-OMat) chose its cut and starting positions, from which r²SCAN relaxed it, with its middle held. A reconstruction may have been missed.", "The remaining notes are on the crystal's structure and ground state.", "The gap in r²SCAN is typically 20 to 30% too narrow, by our tests."], "structure": {"cell": {"a": 7.301, "c": 12.08}, "sites": [["Rb", "2b", "1/3", "2/3", 0], ["Rb", "2b", "1/3", "2/3", 0.3837], ["Mo", "6c", 0.1341, 0.3396, 0.6662], ["Se", "2a", 0, 0, 0.4359], ["O", "6c", 0.0868, 0.5472, 0.6193], ["O", "6c", 0.1178, 0.8723, 0.4958], ["O", "6c", 0.1223, 0.252, 0.1789], ["O", "6c", 0.2015, 0.405, 0.802]], "relaxed_in": "r²SCAN", "starting_structure": "a calculated one from the Materials Project", "slab": {"atoms": 72, "thickness_A": 24.2, "surface_cell": {"a": 7.3, "b": 7.3, "gamma": 120.0}}}, "values": {"mean_surface_energy_J_per_m2": 0.26, "ionisation_energy_eV": [6.12, 6.51], "electron_affinity_eV": [3.22, 3.62], "ionisation_energy_hse06_eV": [6.71, 7.14], "electron_affinity_hse06_eV": [2.9, 3.33], "filled_surface_states_above_valence_top_eV": 0.19, "mean_tensile_surface_stress_averaged_over_directions_N_per_m": 0.1, "outer_atoms_move_out_from_slab_middle_A": [{"Se": -0.01}, {"Rb": -0.82}]}, "ground_state": {"method": "r²SCAN", "program": "dft", "energy_above_hull_meV_per_atom": 0, "magnetic_order": "none"}, "run_times": {"this_property": ["The learned potential PET-OMat, first guess at the structure, which DFT may not use (36 atoms): 16 s on 4 vCPUs (Intel Xeon).", "The learned potential PET-OMat, screening and relaxations of candidate slabs, 4 runs: from 3.3 min (at most 128 atoms, 1 face) to 13 min (at most 200 atoms, 7 faces) on 16 vCPUs, summing to 27 min.", "r²SCAN single point, 10 runs (cell with vacuum): from 14 s (72 atoms, 2 k-points) to 3.2 min (180 atoms, 6 k-points) on 16 vCPUs (AMD EPYC), summing to 8.2 min.", "r²SCAN single point, 5 runs (36 atoms): from 21 s (4 k-points, cell with vacuum) to 76 s (36 k-points) on 4 vCPUs (AMD EPYC), summing to 3.4 min.", "r²SCAN relaxation in a fixed cell, 7 runs (cell with vacuum): from 16 s (36 atoms, 9 k-points, 5 steps) to 1.8 min (108 atoms, 6 k-points, 8 steps) on 16 vCPUs (AMD EPYC), summing to 7.7 min.", "r²SCAN single point with band energies, 3 runs (cell with vacuum): from 32 s (72 atoms, 9 k-points, bands at 8 k-points) to 2.1 min (108 atoms, 6 k-points, bands at 14 k-points) on 16 vCPUs (AMD EPYC), summing to 4.5 min.", "r²SCAN single point with band energies, 2 runs (36 atoms, bands at 1 k-point): 26 s (18 k-points) and 33 s (32 k-points) on 4 vCPUs (AMD EPYC).", "HSE06 single point with band energies (36 atoms, 32 k-points, bands at 2 k-points): 40 s on 32 vCPUs (AMD EPYC).", "HSE06 single point, 3 runs (cell with vacuum): from 27 s (36 atoms, 4 k-points) to 78 s (72 atoms, 2 k-points) on 16 vCPUs (AMD EPYC), summing to 2.9 min.", "Together these used 14 vCPU-hours.", "These runs were for 4 cuts of its faces together."]}}